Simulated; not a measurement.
{"formula": "Cu2MgSiS4", "space_group": "Pmn2_1", "property": "relaxed structure and formation energy", "method": {"name": "r²SCAN", "program": "dft", "known_error": "On compounds other than oxides and halides in our tests, it missed measured formation enthalpies by 0.06 eV per atom and volumes by 1.6% on average. Its competing phases and elements may have used one too. Put on one zero, their energies agreed within 0.13 meV per atom in nine of ten, but about one magnetic run in fifty ended in another state."}, "notes": ["A learned potential took the relaxation's first steps, and DFT finished it. No distortion of lower symmetry was looked for, except any that an order of spins or orbitals brings, so the crystal may be unstable against one.", "The hull is built from a list of measured and predicted phases of these elements, in the same method. Most of those were relaxed by a learned potential and then loosely by DFT, which in a few left the potential's cell as it was.", "In our tests the cohesive energies of 22 transition metals missed by 0.4 eV per atom on average, and a compound carries its elements' errors in proportion.", "A label such as S1 counts that element's sites, in the structure's order.", "The formation energy is relative to fcc Cu, hcp Mg, diamond Si and orthorhombic S₈.", "Our list of phases has no other structure of this formula, so none was compared.", "r²SCAN puts Cu's and Ag's filled d levels too high, so such a compound's gap is typically 0.6 to 1.1 eV too narrow, and can close."], "structure": {"cell": {"a": 7.543, "b": 6.406, "c": 6.17}, "sites": [["Cu", "4b", 0.2479, 0.1766, 0], ["Mg", "2a", 0, 0.3439, 0.4897], ["Si", "2a", 0, 0.678, 0.9919], ["S", "2a", 0, 0.3587, 0.889], ["S", "2a", 0, 0.6953, 0.3389], ["S", "4b", 0.2284, 0.8379, 0.8691]], "relaxed_in": "r²SCAN", "before_relaxation": {"source": "a measured one from the Crystallography Open Database", "space_group": "Pmn2_1", "cell": {"a": 7.563, "b": 6.448, "c": 6.179}, "sites": [["Cu", "4b", 0.2474, 0.1775, 0], ["Mg", "2a", 0, 0.3456, 0.4927], ["Si", "2a", 0, 0.6773, 0.9934], ["S", "2a", 0, 0.3632, 0.8857], ["S", "2a", 0, 0.6917, 0.3361], ["S", "4b", 0.2286, 0.8357, 0.8725]]}}, "values": {"formation_energy_eV_per_atom": -0.847, "energy_above_hull_meV_per_atom": 2, "cohesive_energy_eV_per_atom": 4.09, "band_gap_eV": 2.22, "gap_is_direct": true, "least_direct_gap_eV": 2.22, "density_g_per_cm3": 3.43, "volume_Å3_per_atom": 18.63, "magnetic_order": "none", "dimensions_of_bonding": 3, "is_polar": true, "nearest_neighbours_Å": {"Si–S": 2.14, "Cu–S": 2.29, "Mg–S": 2.44}, "neighbours": {"Cu": "4 S at 2.29 to 2.32 Å [CuS₄ tetrahedron, angles 104 to 112°]", "Mg": "4 S (1 at 2.44 and 3 at 2.47 Å) [MgS₄ tetrahedron]", "Si": "4 S at 2.14 Å [SiS₄ tetrahedron]", "S1": "1 Si at 2.14 Å, 2 Cu at 2.31 Å and 1 Mg at 2.47 Å", "S2": "1 Si at 2.14 Å, 2 Cu at 2.30 Å and 1 Mg at 2.44 Å", "S3": "1 Si at 2.14 Å, 2 Cu at 2.29 and 2.32 Å and 1 Mg at 2.47 Å"}, "shortest_distances_of_other_pairs_Å": {"Cu–Mg": 3.61, "Cu–Si": 3.7, "Cu–Cu": 3.74, "Mg–Si": 3.74}, "lowest_mixture_of_other_formulas": [{"formula": "Cu3SiS4", "space_group": "I-42m", "share_of_atoms": 0.5, "formation_energy_eV_per_atom": -0.536, "structure_is_from": "Alexandria"}, {"formula": "Mg2SiS4", "space_group": "Pnma", "share_of_atoms": 0.438, "formation_energy_eV_per_atom": -1.327, "structure_is_from": "the Materials Project"}, {"formula": "Cu", "share_of_atoms": 0.062}], "energy_above_that_mixture_meV_per_atom": 2}, "measured": ["Measured at an unlisted temperature: a = 7.563 Å, b = 6.448 Å and c = 6.179 Å (Liu et al., Journal of Solid State Chemistry, 2013; COD 1562593). The relaxed volume is 1.1% smaller. In the measured cell, the relaxed fractional coordinates put every atom within 0.04 Å of its measured place.", "The measured optical gap is 3.2 eV, at an unstated temperature, by diffuse reflectance, taken here to be of the form with space group Pmn2_1 (from a paper on the web site osti.gov).", "Measured: band gap 3.2 eV (powder, UV/Vis/NIR diffuse reflectance).", "Measured: band gap 3.2 eV (orthorhombic).", "Measured: density 3.392 g/cm³ (orthorhombic, from X-ray cell).", "Measured: volume 18.83 Å³/atom (293 K, diffraction)."], "notes_on_the_results": {"notes": ["Through its 4 S, Cu shares corners with 4 Cu (Cu–S–Cu 108 to 112°), 4 Mg and 4 Si. Through its 4 S, Mg shares corners with 8 Cu and 4 Si. Through its 4 S, Si shares corners with 8 Cu and 4 Mg.", "The relaxed crystal is itself among the listed phases, one from the Materials Project, and the Materials Project or the COD lists a sample in its space group.", "No moments survive from a start with parallel spins.", "The band gap is direct, at Γ."]}, "run_times": {"relaxation_and_ground_state": ["r²SCAN single point, 2 runs (16 atoms): 13 s (36 k-points, spin-polarised) and 33 s (150 k-points) on 4 vCPUs.", "r²SCAN relaxation (16 atoms, 36 k-points, 5 steps): 18 s on 4 vCPUs (Intel Xeon 6975P-C).", "r²SCAN single point with band energies (16 atoms, 36 k-points, bands at 72 k-points): 8 s on 16 vCPUs (AMD EPYC).", "r²SCAN single point with band energies (16 atoms, 36 k-points, bands at 4 k-points): 13 s on 4 vCPUs (AMD EPYC).", "Together these used 7.3 vCPU-minutes."]}}